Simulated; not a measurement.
{"formula": "Cs2RbGaF6", "space_group": "Fm-3m", "property": "band gap", "method": {"name": "HSE06, without phonons or spin–orbit coupling, but for the values that name the coupling", "program": "dft"}, "values": {"band_gap_eV": 8.5, "gap_type": "direct", "valence_top_at": "Γ", "conduction_bottom_at": "Γ", "least_direct_gap_eV": 8.5, "band_gap_with_spin_orbit_eV": 8.5}, "structure": {"cell": {"a": 9.154}, "sites": [["Cs", "8c", 0.25, 0.25, 0.25], ["Rb", "4a", 0, 0, 0], ["Ga", "4b", 0.5, 0.5, 0.5], ["F", "24e", 0.2922, 0, 0]], "relaxed_in": "r²SCAN", "starting_structure": "a calculated one from the Materials Project"}, "ground_state": {"method": "r²SCAN", "program": "dft", "energy_above_hull_meV_per_atom": 0, "band_gap_eV": 7.2, "magnetic_order": "none"}, "notes_on_the_results": {"notes": ["Spin–orbit coupling doesn't change the gap in r²SCAN on this structure, and so is taken not to change HSE06's."], "on_the_method": {"known_error": "In our tests on 19 halides to which it gave over 6 eV, HSE06 was 2 eV narrower than the measured gap on average."}}, "run_times": {"this_property": ["HSE06 single point with band energies (10 atoms, 3×3×3 k-mesh, bands at 3 k-points): 9 s on 16 vCPUs (AMD EPYC).", "r²SCAN+SOC single point with band energies (10 atoms, 4×4×4 k-mesh, with a search for the band edges over many further k-points): 5 s on 16 vCPUs (AMD EPYC).", "Together these used 3.7 vCPU-minutes.", "Of these, the runs added for a study of the band edges with spin–orbit coupling (methods run: r²SCAN+SOC) used 80 vCPU-seconds.", "A calculation may also rest on runs that weren't added for it."]}}